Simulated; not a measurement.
{"formula": "Sr2Au3ZnAl4", "space_group": "P-4m2", "property": "electric field gradients and quadrupole couplings", "method": {"name": "r²SCAN", "program": "dft", "known_error": "In our tests on 74 crystals, 83 quadrupole couplings of various elements lay typically 10% from the measured ones, and within 25% four times in five, though small ones can be far off."}, "notes": ["Spin–orbit coupling is left out, which can move the gradients at and beside Au. In our tests it moved some heavy elements' by next to nothing, and Bi's in Bi₂Se₃ by over half."], "caution": "Some of these results are doubtful; see the notes after them.", "structure": {"cell": {"a": 4.429, "c": 10.729}, "sites": [["Sr", "2g", 0, 0.5, 0.2474], ["Au", "1a", 0, 0, 0], ["Au", "2g", 0, 0.5, 0.6292], ["Zn", "1b", 0.5, 0.5, 0], ["Al", "1c", 0.5, 0.5, 0.5], ["Al", "1d", 0, 0, 0.5], ["Al", "2g", 0, 0.5, 0.8709]], "relaxed_in": "r²SCAN", "starting_structure": "a calculated one from the Alexandria database"}, "values": {"sites": null}, "ground_state": {"method": "r²SCAN", "program": "dft", "energy_above_hull_meV_per_atom": 0, "magnetic_order": "none"}, "notes_on_the_results": {"notes": ["The gradients are for atoms at rest. Vzz is the tensor's principal value of largest size, in 10²¹ V/m², and η its asymmetry. C_Q is the size of eQVzz/h, for ¹⁹⁷Au, which has spin 3/2 and Q = +547 mb (Stone, IAEA, INDC(NDS)-0833, 2021). A site's number counts its element's sites in the structure's order. None is given as a value, since a gradient at Au didn't settle.", "The gradient at Au1 didn't settle, since its Vzz of about −2.72 changes by 0.90 on a coarser mesh of k-points.", "At Au2, Vzz = +0.63 at right angles to c and η = 0.92, so ¹⁹⁷Au has C_Q = 8.29 MHz and its NQR line at 4.70 MHz. A coarser mesh of k-points changes it by 11%.", "By Löwdin's projections, Au2's d orbitals hold 9.56 electrons, and dxy + dx²−y² − (dxz + dyz)/2 − dz² is 0.00, with z along the axis of Vzz. These counts move charge from anions to cations, so they compare only between sites with like neighbours, and to about 0.03 electron. A positive imbalance makes Vzz more positive, but uneven p orbitals, which aren't counted, often outweigh it.", "Vzz at other sites: Sr +2.52, Zn −2.59, Al1 −0.26, Al2 −0.23, Al3 −0.14 (with η = 0.96, so of unsure sign).", "At another element's site that isn't called unsure, a coarser mesh of k-points may change the gradient by up to a quarter, or by 0.04 × 10²¹ V/m² where it is small."]}, "run_times": {"this_property": ["r²SCAN single point with electric field gradients (10 atoms, 1,960 k-points, 800 eV cutoff): 66 s on 16 vCPUs (AMD EPYC).", "r²SCAN single point with electric field gradients (10 atoms, 864 k-points, 800 eV cutoff): 2.1 min on 4 vCPUs (AMD EPYC).", "r²SCAN single point (10 atoms, 432 k-points): 35 s on 4 vCPUs (AMD EPYC).", "Together these used 28 vCPU-minutes."]}}